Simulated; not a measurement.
{"formula": "CdAu2F12", "space_group": "C2/c", "property": "refractive index and optical absorption", "method": {"name": "r²SCAN by independent particles, moved to HSE06's gap, without excitons, local fields, phonons or spin–orbit coupling", "program": "dft", "known_error": "In our tests on 54 crystals with direct gaps over 1.2 eV, it missed the refractive index measured below the gap by 3% on average, while Abbe numbers were about a quarter too high, and absorption near the edge was often only half the measured."}, "notes": ["If p, d or f levels of Au form a band edge, spin–orbit coupling mixes them, which can brighten a weak or forbidden transition, though not one that parity forbids.", "If this gap lies between the filled and the empty d levels of Au, excitations within that shell can absorb light far below it.", "The onsets share the error of HSE06's gap. In our one test on a compound with trivalent Cu, Ag or Au, the mixed-valent AgO, HSE06's gap was a few tenths of an eV narrower than the measured one, though it often overstates other metals' gaps between d levels.", "Coordinates of k are in the reciprocal axes of the conventional cell.", "The remaining notes are on the crystal's structure and ground state.", "In our tests on compounds of Rh, Ir, Pd, Pt or Au with oxygen or a halogen, the gap in r²SCAN was typically 30 to 50% narrower than HSE06's, which may itself be too wide."], "caution": "The crystal's structure or ground state is in some doubt; see the notes after the results.", "structure": {"cell": {"a": 11.291, "b": 8.792, "c": 10.025, "beta": 118.31}, "sites": [["Cd", "4e", 0, 0.1835, 0.25], ["Au", "8f", 0.2509, 0.4988, 0.8679], ["F", "8f", 0.1359, 0.3497, 0.2232], ["F", "8f", 0.1335, 0.0088, 0.2265], ["F", "8f", 0.1354, 0.146, 0.9907], ["F", "8f", 0.1376, 0.4873, 0.4578], ["F", "8f", 0.1372, 0.1601, 0.4984], ["F", "8f", 0.1417, 0.3449, 0.7372]], "relaxed_in": "r²SCAN", "starting_structure": "a measured one from the Crystallography Open Database"}, "values": {"refractive_index_at_long_wavelengths": 1.75, "electronic_permittivity": 3.07, "refractive_index_at_589_nm": 1.8, "refractive_index_at_589_nm_by_polarisation": {"along c": 1.79, "along b": 1.79, "perpendicular to the bc plane": 1.81}, "birefringence_at_long_wavelengths": 0.02, "birefringence_at_589_nm": 0.02, "abbe_number": 24, "onset_of_direct_absorption_at_1_per_μm_eV": 4.34, "onset_above_band_gap_eV": 0.16, "onset_of_direct_absorption_at_10_per_μm_eV": 4.53, "direct_absorption_at_589_nm_per_μm": 0, "efficiency_of_an_ideal_solar_cell_0.5_μm_thick_by_direct_absorption_percent": 0.0}, "ground_state": {"method": "r²SCAN", "program": "dft", "energy_above_hull_meV_per_atom": 0, "magnetic_order": "none"}, "notes_on_the_results": {"notes": ["Every transition is moved up by 1.64 eV, which makes the least direct gap 4.19 eV, as in HSE06. That is also its band gap, to within 0.02 eV.", "The transition across r²SCAN's least direct gap, at the zone-boundary point k = (0.5, 0.5, 0), is forbidden or nearly so: its Kane energy 2|p|²/m is under 0.01 eV. The first transition at that point whose mean Kane energy is 1 eV or more lies 2.03 eV higher.", "The polarisations' onsets lie close together: their spread, from where one reaches 1 per μm to where all do, is 0.02 eV.", "Up to 11 eV, the mean ε₂, smoothed by 0.1 eV, has peaks of 1.3 at 4.7 eV, 4.5 at 6.2 eV, 10 at 7.6 eV and 0.63 at 9.7 eV.", "In hindsight, the test on AgO probably shows no error of HSE06's.", "The remaining notes are on the crystal's structure and ground state.", "Started from a learned potential's guess instead, DFT relaxes the crystal into another form, with space group C2/c and 14.19 Å³ per atom, which is 4 meV per atom lower."]}, "run_times": {"this_property": ["HSE06 single point with band energies (30 atoms, 36 k-points, bands at 3 k-points): 45 s on 16 vCPUs (AMD EPYC).", "r²SCAN single point with independent-particle optics (30 atoms, 45 k-points, 235 bands, k·p interpolation between the k-points): 42 s on 16 vCPUs (AMD EPYC).", "r²SCAN single point with independent-particle optics (30 atoms, 45 k-points, 1 k-point for the optics, 48 empty bands): 17 s on 16 vCPUs (AMD EPYC).", "Together these used 28 vCPU-minutes."]}}